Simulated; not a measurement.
{"property": "capture of carriers at a defect's level", "host": "4H-SiC", "formula": "SiC", "space_group": "P6_3mc", "defect": "F on a site of C next to a vacancy of Si", "symbol": "F_C–v_Si", "level": "(-1/-2)", "lies_on": "the hexagonal site of C and the quasi-cubic site of Si", "series": ["Capture at the levels of F_C–v_Si in 4H-SiC", "Capture at the (-1/-2) level of F_C in 4H-SiC, alone and with a neighbouring defect", "Capture at the (-1/-2) level of v_Si in 4H-SiC, alone and with a neighbouring defect"], "method": "Every value is calculated by DFT, and not measured, in our plane-wave PAW DFT code. Each is under its method's name: the screened hybrid HSE06; DD-r²SCAN, which is r²SCAN with a share of 1/ε∞ = 0.151 of unscreened exact exchange; the middle-range hybrid HISS; or plain r²SCAN, whose gap is too narrow. The cell has 160 sites, on r²SCAN's lattice, with a shifted 2×2×2 k-mesh and smooth cutoffs centred on 510 eV (HSE06 and HISS) and 570 eV (DD-r²SCAN and r²SCAN). Each charge's start came from a search of many sites, shapes and spins in r²SCAN and HSE06, on an earlier build. HSE06 relaxed those starts. To find two states that a downhill path joins, one charge's structure is then given the other charge and relaxed. Each method relaxed both states at those spins, and followed each along the line through the minima, with closed shells kept unpolarised. Lower electronic states were searched for at both minima's structures, and not at the other points. The points take a looser SCF tolerance than the default, which moved a test's energy by under 0.2 meV. Where the carrier leaves its orbital on the defect, the difference of the two curves is extended as a straight line. Levels have Kumagai and Oba's correction (Phys. Rev. B 89, 195205), and count from that method's own band edges. The ions beyond the cell are added, as a second vibration that a point charge displaces, to the relaxation energies, Huang–Rhys factors, light, barriers and cross-sections. Cross-sections follow Alkauskas, Yan and Van de Walle (Phys. Rev. B 90, 075202), on each method's anharmonic curves. All take HSE06's electron–phonon coupling with the bands within 26 meV of the edge, uncorrected for the cell's charge, and a point charge's Sommerfeld factor at HSE06's harmonic mean mass. That analysis is by our own code. There is no spin–orbit coupling, dispersion term, vibrational entropy or narrowing of the gap by vibrations.", "lab_check": {"result": "This kind missed most of the marks that were set before it was compared with measurements. Only its levels passed. The figures are HSE06's, mostly for Si, Ge and GaN, and no gate oxide or silicon nitride was checked.", "levels": "Passed in HSE06 and DD-r²SCAN, and missed in the other two. 55 of 57 were found, and missed by 0.13 eV on average (10% of the gap), and by up to 0.67. DD-r²SCAN's missed by 0.13, HISS's by 0.18 and r²SCAN's by 0.28. Differences within a host missed by 0.14 eV, which is 90% of their mean size, though those over 0.2 eV had the right sign in 93% of pairs. The only three in oxides (Ga₂O₃ and ZnO) were all about 0.4 eV too shallow (34 to 71% of their depth). HSE06's gaps of GaN and AlN are 8% too narrow, and the other hybrids' 5 to 16% too wide. Oxides' gaps may be further off.", "relaxation_energies": "Missed. 20 were too large by 0.17 eV on average (53% of the measured mean), as an offset and not a factor, and the other hybrids' were larger still. In GaN about 0.07 eV of that comes from how the measured ones are defined. Changes within a host were good to 28%, and those over 0.1 eV had the right sign in 96% of pairs. Ten phonon energies were 37% too low, largely as they leave out the ions beyond the cell.", "light": "Missed. All 16 energies were too low, by 0.45 eV on average (17%; DD-r²SCAN's missed by 12% and HISS's by 11%) and by up to 1.3 in ZnO, though changes over 0.2 eV within a host all had the right sign. Ten widths in GaN were within 11% on average, but their order was unreliable.", "cross_sections": "Missed badly. 30 of 44 got a value. The 16 that release under three times their relaxation energy were off by a median factor of 10, and by up to 10⁵. The other 14 were off by a median factor of about 6,000, and by up to 10¹⁰ or more, nearly all too low, as were all 7 at attractive centres.", "barriers": "Missed. The cross-sections' own had a value for only 11, which missed by 0.02 eV on average, or as much as their size. Of the 16 classical barriers on the curves, 8 were under 0.1 eV, and the rest were 0.12 to 2.3 eV. So a high barrier or a small cross-section here doesn't show that the real capture is slow."}, "known_error": "A random sample, of 69 levels of 25 defects, was repeated in HSE06 in a cell about twice as large, at one k-point. In gaps over 2 eV the levels moved by 0.3% of the gap on average, the relaxation energies by 1.5% of their mean and the barriers by 5% of theirs. In narrower gaps those were 1.3%, 7% and 27%, the last mostly in a few cases. Cross-sections typically moved under twofold, but at worst by over 10⁵ (in Ge). By the later, fuller set of those repeats, about one in nine distances between the minima, and one in seven Huang–Rhys factors, moved by 10% or more. Searching 26 crossings in all coordinates changed their barriers by about 20% of their mean, and lowered 5 by over 0.1 eV. In a small cell, VASP's HSE06 repeated 172 sums of the two relaxation energies to 0.3% of their mean in the wider gaps, and to 0.5% in the narrower. In one more it ended in another electronic state, and was 55% higher. A barrier that rests on an extended curve is rough. Searching 61 defects again, with three times the random moves, found a lower state at 7 of their 183 stable charges (4%).", "definitions": "Q is the mass-weighted distance along the straight line from the higher charge's minimum (x = 0) to the lower's (x = 1). A charge's relaxation energy is its energy at the other's structure above its own minimum. Its phonon energy is from the cell's curvature along Q about that minimum, and its Huang–Rhys factor counts the phonons in its relaxation. A barrier on the curves is the least classical energy at which the two states meet, with the carrier at its band's edge. Tunnelling or a crossing off the line can make a real activation energy far lower, and a repulsive centre's field adds to it. Marcus's is (released − λ)²/4λ, for the mean relaxation energy λ, where the two are within twofold. A capture is inverted if it releases more than the final charge's relaxation energy. Light's energies are vertical ones, between the level and that band's edge. They're given where they lie in the gap and both charges keep the carrier on the defect, and don't show that it glows. A width is at half height, for a Gaussian. It takes one vibration along the line for all those in the cell, and so is narrower than they would give wherever soft and stiff ones both take part. A cross-section is for direct capture by many phonons alone, into one final structure, and is the coefficient over √(3kT/m), with the density-of-states mass. It leaves out capture through excited or hydrogen-like states, other vibrations, Auger capture and light, so a real one can be far larger. The carrier is taken to be in its band, though many oxides trap holes by themselves. A host's atom between the sites, with an empty site beside it, has sometimes just swung aside by about 1 Å, with its bonds whole. A small v is a vacancy.", "notes_with_values_in_HSE06_unless_they_name_another_method": ["Some of these results are doubtful; see the notes after them."], "band_gap_eV": {"HSE06": 3.14, "DD-r²SCAN": 3.5, "HISS": 3.68, "r²SCAN": 2.61}, "level_above_valence_band_eV": {"HSE06": 2.76, "DD-r²SCAN": 2.83, "HISS": 3.09, "r²SCAN": 2.32}, "distance_between_the_minima_u½Å": {"HSE06": 1.7, "DD-r²SCAN": 1.74, "HISS": 1.78, "r²SCAN": 1.7}, "longest_move_of_an_atom_Å": {"HSE06": 0.34, "DD-r²SCAN": 0.34, "HISS": 0.35, "r²SCAN": 0.34}, "part_of_each_relaxation_energy_from_ions_beyond_the_cell_eV": 0.09, "states": [{"charge": -1, "net_spin_μB": 0, "structure_in_HSE06": "One F lies 0.31 Å from a 4-fold site of C, with 3 Si at 1.90 to 2.37 Å. A 4-fold site of Si is empty, 2.14 Å from the F.", "relaxation_energy_eV": {"HSE06": 0.69, "DD-r²SCAN": 0.76, "HISS": 0.82, "r²SCAN": 0.63}, "phonon_energy_meV": {"HSE06": 42, "DD-r²SCAN": 44, "HISS": 44, "r²SCAN": 42}, "Huang_Rhys_factor": {"HSE06": 15.0, "DD-r²SCAN": 16.0, "HISS": 17.0, "r²SCAN": 14.0}}, {"charge": -2, "net_spin_μB": 1, "structure_in_HSE06": "One F lies 0.53 Å from a 4-fold site of C, with 2 Si at 1.80 to 1.81 Å.", "relaxation_energy_eV": {"HSE06": 0.46, "DD-r²SCAN": 0.52, "HISS": 0.55, "r²SCAN": 0.45}, "phonon_energy_meV": {"HSE06": 38, "DD-r²SCAN": 40, "HISS": 41, "r²SCAN": 38}, "Huang_Rhys_factor": {"HSE06": 10.0, "DD-r²SCAN": 11.0, "HISS": 12.0, "r²SCAN": 10.0}}], "electron_capture": {"reaction": "F_C–v_Si(-1) + e⁻ → F_C–v_Si(-2)", "centre": "repulsive", "energy_released_eV": {"HSE06": 0.38, "DD-r²SCAN": 0.67, "HISS": 0.59, "r²SCAN": 0.29}, "barrier_rests_on_an_extended_curve_in": "DD-r²SCAN and HISS", "barrier_on_the_curves_eV": {"HSE06": 0.01, "DD-r²SCAN": 0.02, "HISS": 0.0, "r²SCAN": 0.02}, "Marcus's_barrier_eV": {"HSE06": 0.02, "DD-r²SCAN": 0.0, "HISS": 0.0, "r²SCAN": 0.03}, "emitted_light_eV": {"DD-r²SCAN": 0.15}, "absorbed_light_that_frees_the_carrier_eV": {"HSE06": 1.07, "DD-r²SCAN": 1.43, "HISS": 1.41, "r²SCAN": 0.92}, "direct_multiphonon_cross_section_at_300_K_cm²": {"HSE06": 5.9e-17, "DD-r²SCAN": 4.4e-17, "HISS": 7.1e-17, "r²SCAN": 3.2e-17}, "its_range_among_the_hybrids_in_decades": 0.2, "in_HSE06": {"coupling_eV_per_u½Å": 0.028, "coupling_taken_at": "F_C–v_Si(-2)", "Sommerfeld_factor_at_300_K": 0.014, "coefficient_at_300_K_cm³_per_s": 1.2e-09, "cross_section_cm²": {"150 K": 1.9e-17, "450 K": 8.9e-17}, "its_activation_energy_near_300_K_eV": 0.03}}, "hole_capture": {"reaction": "F_C–v_Si(-2) + h⁺ → F_C–v_Si(-1)", "centre": "attractive", "energy_released_eV": {"HSE06": 2.76, "DD-r²SCAN": 2.83, "HISS": 3.09, "r²SCAN": 2.32}, "barrier_rests_on_an_extended_curve_in": "HISS", "barrier_on_the_curves_eV": {"HSE06": "not found, as the level stops moving", "DD-r²SCAN": "not found, as the level stops moving", "r²SCAN": "not found, as the level stops moving"}, "Marcus's_barrier_eV": {"HSE06": 2.08, "DD-r²SCAN": 1.88, "HISS": 2.11, "r²SCAN": 1.45}, "emitted_light_eV": {"HSE06": 2.07, "DD-r²SCAN": 2.07, "HISS": 2.27, "r²SCAN": 1.69}, "its_width_at_0_K_eV": {"HSE06": 0.46, "DD-r²SCAN": 0.47, "HISS": 0.49, "r²SCAN": 0.39}, "absorbed_light_that_frees_the_carrier_eV": {"DD-r²SCAN": 3.35, "HISS": 3.65}, "doubts_on_the_cross_section": "An attractive centre often captures much faster through its hydrogen-like states.", "direct_multiphonon_cross_section_at_300_K_cm²": {"HISS": "under 1e-24"}, "in_HSE06": {"coupling_eV_per_u½Å": 0.0079, "coupling_taken_at": "F_C–v_Si(-1)", "Sommerfeld_factor_at_300_K": 27.0}}, "agreement_between_methods": {"the_level_lies": {"in the gap's upper half": "HSE06, DD-r²SCAN, HISS and r²SCAN"}, "the_electron's_capture_is": {"not inverted": "HSE06 and r²SCAN", "inverted": "DD-r²SCAN and HISS"}, "the_hole's_capture_is": {"inverted": "HSE06, DD-r²SCAN, HISS and r²SCAN"}, "range_of_λ_among_the_hybrids_as_percent_of_its_mean": 18}, "atoms_in_HSE06": {"orbital_that_takes_the_carrier": "By Löwdin's projections at x = 0.5 and one k-point, which can make like atoms differ, it has 52% on Si3 (mostly p), and 12% on the half of the atoms that is furthest from the defect.", "bonds_and_near_distances_that_change_most_Å_from_-1_to_-2": ["C1–F1 3.284 → 3.034", "Si2–F1 1.902 → 1.802", "Si1–F1 1.899 → 1.805", "Si5–C5 1.939 → 1.884", "Si4–C4 1.939 → 1.884", "C4–Si3 1.817 → 1.870", "Si6–C6 1.911 → 1.859", "C3–F1 3.474 → 3.499", "C3–C1 3.356 → 3.379"], "shortest_distances_between_a_vacancy's_neighbours_Å": ["C–F 3.28 → 3.03 (3.08 in the perfect crystal)", "C–C 3.35 → 3.34 (3.08 in the perfect crystal)", "C–C 3.35 → 3.37 (3.08 in the perfect crystal)", "C–C 3.36 → 3.38 (3.08 in the perfect crystal)", "C–F 3.47 → 3.49 (3.08 in the perfect crystal)", "C–F 3.47 → 3.50 (3.08 in the perfect crystal)"], "columns": "atom | place at x = 0, in Å from the defect's middle | move to x = 1, in Å | moments at x = 0 and 1, in μB | Bader charges likewise", "nearest_atoms": ["F1 | 0.90 0.52 -0.26 | -0.01 -0.01 0.34 | 0.00 0.07 | -0.94 -0.98", "Si1 | 0.64 2.30 0.34 | 0.00 -0.03 0.02 | 0.00 0.03 | 2.90 2.92", "Si2 | 2.31 -0.60 0.34 | -0.02 0.01 0.02 | 0.00 0.02 | 2.90 2.92", "C1 | -0.88 -0.51 2.30 | 0.00 0.00 0.02 | 0.00 0.00 | -2.77 -2.77", "C2 | -0.90 -2.45 -0.43 | 0.00 0.01 -0.01 | 0.00 0.00 | -2.78 -2.79", "C3 | -2.57 0.45 -0.44 | 0.00 0.00 -0.01 | 0.00 0.00 | -2.78 -2.78", "Si3 | 0.61 0.35 -2.60 | -0.01 -0.01 0.10 | 0.00 0.43 | 2.79 2.27", "C4 | 2.18 -0.52 -2.89 | 0.01 -0.01 -0.04 | 0.00 0.04 | -2.86 -2.89", "C5 | 0.64 2.15 -2.89 | 0.00 0.02 -0.05 | 0.00 0.04 | -2.86 -2.89", "C6 | -0.92 -0.53 -2.90 | -0.03 -0.01 -0.05 | 0.00 0.04 | -2.84 -2.88", "Si4 | 2.19 -0.53 -4.83 | 0.00 0.00 0.01 | 0.00 0.03 | 2.85 2.86", "Si5 | 0.64 2.16 -4.83 | 0.00 0.00 0.01 | 0.00 0.03 | 2.85 2.86", "Si6 | -0.91 -0.52 -4.81 | 0.00 0.00 0.00 | 0.00 0.03 | 2.85 2.86"]}, "curves_in_HSE06": {"columns": "x | Q in u½Å | the cell's energy in eV above its own minimum, of F_C–v_Si(-1) | of F_C–v_Si(-2). Brackets mark a point that the curve leaves out, as one charge's electrons are changing their state there or before it, and a dash one that wasn't obtained.", "points": ["-2.04 | -3.46 | 2.616 | –", "-1.50 | -2.55 | 1.403 | (1.961)", "-0.98 | -1.67 | 0.600 | (1.234)", "-0.48 | -0.81 | 0.141 | (0.717)", "0.00 | 0.00 | 0.000 | 0.368", "0.25 | 0.42 | 0.039 | 0.225", "0.50 | 0.85 | 0.154 | 0.109", "0.75 | 1.27 | 0.343 | 0.029", "1.00 | 1.70 | 0.606 | 0.000", "1.56 | 2.65 | (1.364) | 0.171", "2.03 | 3.45 | (2.020) | 0.616", "2.53 | 4.29 | – | 1.408", "3.05 | 5.18 | – | (2.185)"]}, "host_crystal": {"primitive_cell_Å": ["3.0779 0.0000 0.0000", "-1.5390 2.6655 0.0000", "0.0000 0.0000 10.0772"], "supercell_matrix": [[0, 4, 0], [2, -1, -1], [-5, -2, 0]], "nearest_image_Å": 12.3, "means_over_directions_in_r²SCAN": {"optical_permittivity": 6.64, "static_permittivity": 10.0, "mean_longitudinal_optical_phonon_meV": 121}, "masses_of_one_band_and_valley_in_HSE06": {"electron": {"density_of_states": 0.35, "harmonic_mean": 0.34}, "hole": {"density_of_states": 1.6, "harmonic_mean": 0.68}}}, "notes_on_the_results": {"notes_with_values_in_HSE06_unless_they_name_another_method": ["At the other charge's structure F_C–v_Si(-1) has a lower electronic state than the one whose values are given: by 0.09 eV in DD-r²SCAN (net spin 0 μB) and 0.10 eV in r²SCAN (net spin 0 μB).", "This F_C–v_Si(-2) lies 0.04 eV above the lowest that was found at that charge, which lies on the hexagonal site of Si and the quasi-cubic site of C. The level between the two charges' lowest states, which needs a change of site, is at 2.72 eV from the valence band's edge.", "When the lowest F_C–v_Si(-2) was given a hole, it relaxed to a state 1.27 eV above the lowest F_C–v_Si(-1), which lies on the hexagonal site of C and the quasi-cubic site of Si.", "In HSE06, DD-r²SCAN and r²SCAN the level stops moving along the line before it reaches the valence band. An excited state, which an extended curve may follow, or other motions could still take it there, so this doesn't show that holes are captured slowly."]}, "run_times": ["HSE06 relaxation and search for lower electronic states in our DFT code, 4 runs (159 atoms): 33 to 76 s each on one H200.", "HSE06 in our DFT code: both charges' relaxations, the points of both curves, and the searches for lower electronic states (159 atoms): 205 s on one H200.", "HSE06 relaxation of the perfect supercell, and band edges in the primitive cell, in our DFT code (160 atoms): 17 s on one H200.", "HSE06 electron–phonon couplings with the band edges in our DFT code (159 atoms): 150 s on one H200.", "DD-r²SCAN in our DFT code: both charges' relaxations, the points of both curves, and the searches for lower electronic states (159 atoms): 312 s on one H200.", "DD-r²SCAN relaxation of the perfect supercell, and band edges in the primitive cell, in our DFT code (160 atoms): 17 s on one H200.", "HISS in our DFT code: both charges' relaxations, the points of both curves, and the searches for lower electronic states (159 atoms): 226 s on one H200.", "HISS relaxation of the perfect supercell, and band edges in the primitive cell, in our DFT code (160 atoms): 24 s on one H200.", "r²SCAN in our DFT code: both charges' relaxations, the points of both curves, and the searches for lower electronic states (159 atoms): 1,241 s on 32 vCPUs (AMD EPYC).", "r²SCAN relaxation of the perfect supercell, and band edges in the primitive cell, in our DFT code (160 atoms): 28 s on 32 vCPUs (AMD EPYC)."]}